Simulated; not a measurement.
{"formula": "Mn5AuS8", "space_group": "F-43m", "property": "relaxed structure and formation energy", "method": {"name": "r²SCAN", "program": "dft", "known_error": "On magnetic metals in our tests, it missed measured formation enthalpies by 0.08 eV per atom and volumes by 2% on average. Its competing phases and elements may have used any of our builds. Put on one zero, their energies agreed within 0.13 meV per atom in nine of ten, but about one magnetic run in fifty ended in another state."}, "notes": ["A learned potential took the relaxation's first steps, and DFT finished it. No distortion of lower symmetry was looked for, except any that an order of spins or orbitals brings, so the crystal may be unstable against one.", "The values with spin–orbit coupling rest on a further run, with no atom moved and the spins started along c. All the others leave it out.", "The hull is built from a list of measured and predicted phases of these elements, in the same method. Most of those were relaxed by a learned potential and then loosely by DFT, which in a few left the potential's cell as it was.", "In our tests the cohesive energies of 22 transition metals missed by 0.4 eV per atom on average, and a compound carries its elements' errors in proportion.", "The states at the Fermi level are averaged over about 0.1 eV.", "A label such as Mn1 counts that element's sites, in the structure's order.", "Our list of phases has no other structure of this formula, so none was compared.", "Without a U, r²SCAN can turn an insulating sulfide or selenide with moments into a metal, as r²SCAN did GaV₄S₈ in our tests, though most such metals had no gap in HSE06 either.", "r²SCAN can give a metal moments that are too large, or that the real one lacks, and can choose the wrong order.", "r²SCAN's large moments on Mn made several metals' volumes over 5% too large in our tests."], "caution": "Some of these results are doubtful; see the notes after them.", "structure": {"cell": {"a": 10.16}, "sites": [["Mn", "4a", 0, 0, 0], ["Mn", "16e", 0.6257, 0.6257, 0.6257], ["Au", "4c", 0.25, 0.25, 0.25], ["S", "16e", 0.3875, 0.3875, 0.3875], ["S", "16e", 0.8656, 0.8656, 0.8656]], "relaxed_in": "r²SCAN", "before_relaxation": {"source": "a calculated one from the Alexandria database", "space_group": "F-43m", "cell": {"a": 9.918}, "sites": [["Mn", "4a", 0, 0, 0], ["Mn", "16e", 0.6243, 0.6243, 0.6243], ["Au", "4c", 0.25, 0.25, 0.25], ["S", "16e", 0.3904, 0.3904, 0.3904], ["S", "16e", 0.864, 0.864, 0.864]]}}, "values": {"formation_energy_eV_per_atom": -0.799, "energy_above_hull_meV_per_atom": 34, "cohesive_energy_eV_per_atom": 3.89, "band_gap_eV": 0.0, "states_at_fermi_level_per_eV_per_atom": 0.45, "unenhanced_sommerfeld_coefficient_mJ_per_K2_per_mol_of_atoms": 1.07, "density_g_per_cm3": 4.61, "volume_Å3_per_atom": 18.73, "magnetic_order": "ferrimagnetic", "kind_of_order_is_decided_in_this_method": true, "net_moment_μB_per_formula_unit": 10.0, "formation_energy_with_spin_orbit_eV_per_atom": -0.8, "band_gap_with_spin_orbit_eV": 0.0, "states_at_fermi_level_with_spin_orbit_per_eV_per_atom": 0.45, "dimensions_of_bonding": 3, "is_polar": false, "nearest_neighbours_Å": {"Mn–S": 2.37, "Au–S": 2.42}, "neighbours": {"Mn1": "4 S at 2.37 Å [MnS₄ tetrahedron]", "Mn2": "6 S (3 at 2.43 and 3 at 2.44 Å) [MnS₆ octahedron, angles 83 to 95°]", "Au": "4 S at 2.42 Å [AuS₄ tetrahedron]", "S1": "1 Au at 2.42 Å and 3 Mn at 2.43 Å", "S2": "4 Mn (1 at 2.37 and 3 at 2.44 Å)"}, "shortest_distances_of_other_pairs_Å": {"Mn–Mn": 3.57}, "lowest_mixture_of_other_formulas": [{"formula": "MnS", "space_group": "F-43m", "share_of_atoms": 0.429, "formation_energy_eV_per_atom": -1.12, "structure_is_from": "the Materials Project"}, {"formula": "MnS2", "space_group": "P-3m1", "share_of_atoms": 0.429, "formation_energy_eV_per_atom": -0.782, "structure_is_by_analogy": true}, {"formula": "AuS", "space_group": "C2/m", "share_of_atoms": 0.143, "formation_energy_eV_per_atom": -0.126, "structure_is_from": "our own calculations"}], "energy_above_that_mixture_meV_per_atom": 34}, "notes_on_the_results": {"notes": ["Through its 4 S, Mn1 shares corners with 12 Mn (Mn–S–Mn 122°). Through its 6 S, Mn2 shares edges with 6 Mn, and corners with 3 Mn (Mn–S–Mn 122°) and 3 Au. Through its 4 S, Au shares corners with 12 Mn.", "The formation energy is relative to antiferromagnetic δ-Mn (lower in r²SCAN than its usual form), fcc Au and orthorhombic S₈.", "The MnS in the mixture lies 45 meV per atom below its usual form, which is in space group Fm-3m (COD 9008675).", "The Mn ions lie on a symmetry axis and, by a rough count from the net moment, may have their d level partly filled, and no run started from a Jahn–Teller distortion that alternates from ion to ion. So r²SCAN could have missed a gap that needs such a distortion, or an order of the orbitals or charges."]}, "run_times": {"relaxation_and_ground_state": ["The learned potential PET-OMat, first guess at the structure, which DFT may not use (14 atoms): 12 s on 4 vCPUs (AMD EPYC).", "r²SCAN single point, 5 runs (14 atoms, spin-polarised): from 18 s (4×4×4 k-mesh) to 36 s (7×7×7 k-mesh) on 4 vCPUs (AMD EPYC), summing to 2.1 min.", "r²SCAN single point, 9 runs (spin-polarised, light settings): from 10 s (14 atoms, 6×6×6 k-mesh) to 34 s (28 atoms, 108 k-points) on 16 vCPUs (AMD EPYC), summing to 2.8 min.", "r²SCAN relaxation, 3 runs (spin-polarised): from 13 s (14 atoms, 5×5×5 k-mesh, 5 steps) to 54 s (28 atoms, 72 k-points, 7 steps) on 16 vCPUs (AMD EPYC), summing to 84 s.", "r²SCAN single point with band energies (14 atoms, 7×7×7 k-mesh, bands at 47 k-points, spin-polarised): 14 s on 16 vCPUs (AMD EPYC).", "r²SCAN single point with band energies (14 atoms, 7×7×7 k-mesh, bands at 2 k-points, spin-polarised): 28 s on 4 vCPUs (AMD EPYC).", "r²SCAN single point with density of states (14 atoms, 4×4×4 k-mesh, 8×8×8 k-mesh for the density of states, spin-polarised): 13 s on 16 vCPUs (AMD EPYC).", "r²SCAN+SOC single point with density of states (14 atoms, 4×4×4 k-mesh, 8×8×8 k-mesh for the density of states): 29 s on 16 vCPUs (AMD EPYC).", "Together these used 93 vCPU-minutes."]}}